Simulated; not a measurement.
{"series": "ZrO2 with n Ga on cation sites and n Ta on cation sites, in a cell of 32 formula units, stress-free", "what_changes": "the number n", "about": "These values are gathered from the members' own records, and the series may have further members that aren't given here. A pair of members is compared in the methods that have both. The methods disagree on it if two put it in opposite orders, each by more than any stated margin, and it's otherwise too close to tell if one is within that margin. Signs are counted likewise. A percentage is null where the mean size is within the margin. Agreement between methods doesn't show that they're right.", "quantities": [{"quantity": "the monoclinic (P2₁/c) phase's energy over the polar phase's, in meV per formula unit", "methods_and_checks": ["DFT, from structures that the learned potential PET-MAD proposed. Each semilocal functional has its own relaxations, and any other method is a single point on those of r²SCAN+rVV10. The nearest checks against measurements follow, for r²SCAN+rVV10. The tetragonal phase's energy over the monoclinic's at 0 K, against the heats of that change in hot HfO2 and ZrO2: 28% too high on 2 values (mark 30%); the change is 98% off. This missed our marks. Whether the dopants with which one lab found a high remanent polarisation (Y, La, Sr, Ba, Nd, Sm and Er) favour polar over monoclinic HfO2, at 6.25%, more than those with a low one (Al, Ga, In, Mg, Co and Ni): 42 of 42 pairs go the right way. This met our marks. The order within either group wasn't tested. Which way HfO2's phases move with more Y, Sr, Ba, Mg or Ce, against experiment: 5 of 6 go the right way. This met our marks. The wrong one is Mg's."], "members": [{"member": "n = 0 (Zr32O64)", "r²SCAN+rVV10": -34.2, "r²SCAN": -50.4, "PBEsol": -52.7, "LDA": -39.5, "HSE06": -62.7, "RPA@r²SCAN": -39.3}, {"member": "n = 1 (Zr30GaTaO64)", "r²SCAN+rVV10": -34.1, "r²SCAN": -49.7, "PBEsol": -51.9, "LDA": -39.6, "HSE06": -61.4}, {"member": "n = 2 (Zr28Ga2Ta2O64)", "r²SCAN+rVV10": -31.1, "r²SCAN": -46.4, "PBEsol": -48.4, "LDA": -36.6, "HSE06": -59.2}, {"member": "n = 4 (Zr24Ga4Ta4O64)", "note": "The polar phase isn't kept in r²SCAN.", "r²SCAN+rVV10": -36.1, "PBEsol": -51.2, "LDA": -42.6, "HSE06": -59.3}], "agreement": {"margin": 2.0, "all methods": {"on_each_member's_sign": {"agree": 4, "disagree": 0}, "on_each_pair's_order": {"agree": 2, "disagree": 2, "too_close_to_tell": 2}}, "PBEsol against r²SCAN+rVV10": {"on_each_member's_sign": {"agree": 4, "disagree": 0}, "on_each_pair's_order": {"agree": 3, "disagree": 0, "too_close_to_tell": 3}, "mean_difference": -17.2, "mean_absolute_difference_as_percent_of_the_mean_size": 50.7, "mean_absolute_difference_in_changes_between_members_as_percent_of_their_mean_size": 70.9}, "LDA against r²SCAN+rVV10": {"on_each_member's_sign": {"agree": 4, "disagree": 0}, "on_each_pair's_order": {"agree": 3, "disagree": 0, "too_close_to_tell": 3}, "mean_difference": -5.7, "mean_absolute_difference_as_percent_of_the_mean_size": 16.8, "mean_absolute_difference_in_changes_between_members_as_percent_of_their_mean_size": 23.8}, "HSE06 against r²SCAN+rVV10": {"on_each_member's_sign": {"agree": 4, "disagree": 0}, "on_each_pair's_order": {"agree": 2, "disagree": 0, "too_close_to_tell": 4}, "mean_difference": -26.8, "mean_absolute_difference_as_percent_of_the_mean_size": 79.0, "mean_absolute_difference_in_changes_between_members_as_percent_of_their_mean_size": 110.6}, "r²SCAN against r²SCAN+rVV10": {"on_each_member's_sign": {"agree": 3, "disagree": 0}, "on_each_pair's_order": {"agree": 2, "disagree": 0, "too_close_to_tell": 1}, "mean_difference": -15.7, "mean_absolute_difference_as_percent_of_the_mean_size": 47.4, "mean_absolute_difference_in_changes_between_members_as_percent_of_their_mean_size": 29.0}}}, {"quantity": "the tetragonal (P4₂/nmc) phase's energy over the polar phase's, in meV per formula unit", "methods_and_checks": ["DFT, from structures that the learned potential PET-MAD proposed. Each semilocal functional has its own relaxations, and any other method is a single point on those of r²SCAN+rVV10. The nearest checks against measurements follow, for r²SCAN+rVV10. The tetragonal phase's energy over the monoclinic's at 0 K, against the heats of that change in hot HfO2 and ZrO2: 28% too high on 2 values (mark 30%); the change is 98% off. This missed our marks. Whether the dopants with which one lab found a high remanent polarisation (Y, La, Sr, Ba, Nd, Sm and Er) favour polar over monoclinic HfO2, at 6.25%, more than those with a low one (Al, Ga, In, Mg, Co and Ni): 42 of 42 pairs go the right way. This met our marks. The order within either group wasn't tested. Which way HfO2's phases move with more Y, Sr, Ba, Mg or Ce, against experiment: 5 of 6 go the right way. This met our marks. The wrong one is Mg's."], "members": [{"member": "n = 0 (Zr32O64)", "r²SCAN+rVV10": 26.8, "r²SCAN": 30.4, "PBEsol": 26.0, "LDA": 10.1, "HSE06": 31.7, "RPA@r²SCAN": 24.3}, {"member": "n = 1 (Zr30GaTaO64)", "r²SCAN+rVV10": 11.7, "r²SCAN": 14.4, "PBEsol": 12.8, "LDA": -2.0, "HSE06": 16.5}, {"member": "n = 2 (Zr28Ga2Ta2O64)", "r²SCAN+rVV10": 1.0, "r²SCAN": 1.2, "PBEsol": 4.4, "LDA": -7.1, "HSE06": 3.4}, {"member": "n = 4 (Zr24Ga4Ta4O64)", "note": "The polar phase isn't kept in r²SCAN. Its own record lists a doubt. Of the Hf and Zr that could have eight bonds in the tetragonal cell, fewer keep them in r²SCAN (46%) than in r²SCAN+rVV10 (79%). So that cell has distorted there, and part of the difference between the functionals is one of structure.", "r²SCAN+rVV10": -20.2, "PBEsol": -16.7, "LDA": -25.0, "HSE06": -15.5}], "agreement": {"margin": 2.0, "all methods": {"on_each_member's_sign": {"agree": 2, "disagree": 1, "too_close_to_tell": 1}, "on_each_pair's_order": {"agree": 6, "disagree": 0}}, "PBEsol against r²SCAN+rVV10": {"on_each_member's_sign": {"agree": 3, "disagree": 0, "too_close_to_tell": 1}, "on_each_pair's_order": {"agree": 6, "disagree": 0}, "mean_difference": 1.8, "mean_absolute_difference_as_percent_of_the_mean_size": 14.7, "mean_absolute_difference_in_changes_between_members_as_percent_of_their_mean_size": 10.0}, "LDA against r²SCAN+rVV10": {"on_each_member's_sign": {"agree": 2, "disagree": 0, "too_close_to_tell": 2}, "on_each_pair's_order": {"agree": 6, "disagree": 0}, "mean_difference": -10.8, "mean_absolute_difference_as_percent_of_the_mean_size": 72.5, "mean_absolute_difference_in_changes_between_members_as_percent_of_their_mean_size": 27.2}, "HSE06 against r²SCAN+rVV10": {"on_each_member's_sign": {"agree": 3, "disagree": 0, "too_close_to_tell": 1}, "on_each_pair's_order": {"agree": 6, "disagree": 0}, "mean_difference": 4.2, "mean_absolute_difference_as_percent_of_the_mean_size": 28.1, "mean_absolute_difference_in_changes_between_members_as_percent_of_their_mean_size": 5.0}, "r²SCAN against r²SCAN+rVV10": {"on_each_member's_sign": {"agree": 2, "disagree": 0, "too_close_to_tell": 1}, "on_each_pair's_order": {"agree": 3, "disagree": 0}, "mean_difference": 2.17, "mean_absolute_difference_as_percent_of_the_mean_size": 16.5, "mean_absolute_difference_in_changes_between_members_as_percent_of_their_mean_size": 13.2}}}, {"quantity": "the polar phase's gap, in eV", "methods_and_checks": ["DFT, from structures that the learned potential PET-MAD proposed. Each semilocal functional has its own relaxations, and any other method is a single point on those of r²SCAN+rVV10. The gap counts a defect's level. The nearest checks against measurements follow. The HSE06 gap, against a film of Hf0.5Zr0.5O2: 6% too high on 1 value (mark 10%). This met our marks."], "members": [{"member": "n = 0 (Zr32O64)", "r²SCAN+rVV10": 4.4, "r²SCAN": 4.4, "PBEsol": 3.87, "LDA": 3.9, "HSE06": 5.52, "G₀W₀@r²SCAN": 5.76}, {"member": "n = 1 (Zr30GaTaO64)", "r²SCAN+rVV10": 4.11, "r²SCAN": 4.13, "PBEsol": 3.61, "LDA": 3.6, "HSE06": 5.23}, {"member": "n = 2 (Zr28Ga2Ta2O64)", "r²SCAN+rVV10": 4.2, "r²SCAN": 4.22, "PBEsol": 3.69, "LDA": 3.68, "HSE06": 5.33}, {"member": "n = 4 (Zr24Ga4Ta4O64)", "note": "The polar phase isn't kept in r²SCAN.", "r²SCAN+rVV10": 4.03, "PBEsol": 3.5, "LDA": 3.47, "HSE06": 5.16}], "agreement": {"margin": 0.03, "all methods": {"on_each_member's_sign": {"agree": 4, "disagree": 0}, "on_each_pair's_order": {"agree": 6, "disagree": 0}}, "PBEsol against r²SCAN+rVV10": {"on_each_member's_sign": {"agree": 4, "disagree": 0}, "on_each_pair's_order": {"agree": 6, "disagree": 0}, "mean_difference": -0.518, "mean_absolute_difference_as_percent_of_the_mean_size": 12.4, "mean_absolute_difference_in_changes_between_members_as_percent_of_their_mean_size": 9.2}, "LDA against r²SCAN+rVV10": {"on_each_member's_sign": {"agree": 4, "disagree": 0}, "on_each_pair's_order": {"agree": 6, "disagree": 0}, "mean_difference": -0.523, "mean_absolute_difference_as_percent_of_the_mean_size": 12.5, "mean_absolute_difference_in_changes_between_members_as_percent_of_their_mean_size": 15.8}, "HSE06 against r²SCAN+rVV10": {"on_each_member's_sign": {"agree": 4, "disagree": 0}, "on_each_pair's_order": {"agree": 6, "disagree": 0}, "mean_difference": 1.12, "mean_absolute_difference_as_percent_of_the_mean_size": 26.9, "mean_absolute_difference_in_changes_between_members_as_percent_of_their_mean_size": 3.3}, "r²SCAN against r²SCAN+rVV10": {"on_each_member's_sign": {"agree": 3, "disagree": 0}, "on_each_pair's_order": {"agree": 3, "disagree": 0}, "mean_difference": 0.0133, "mean_absolute_difference_as_percent_of_the_mean_size": 0.3, "mean_absolute_difference_in_changes_between_members_as_percent_of_their_mean_size": 6.9}}}, {"quantity": "the barrier to uniform reversal by the tetragonal structure, in meV per formula unit", "methods_and_checks": ["DFT, from structures that the learned potential PET-MAD proposed. Each semilocal functional has its own relaxations, and any other method is a single point on those of r²SCAN+rVV10. A barrier is its top over the starting state, so it leaves out the larger climb from any lower structure on the way. Barriers have no measured values. The nearest checks against measurements follow, for r²SCAN+rVV10. The steepest slope of a uniform reversal's energy against its polarisation, on the route where it's least, against the coercive fields along c of (111) HfO2 films with Ce, Y or Zr: 7.7 times as large on 5 values (mark 50%). This missed our marks. Films switch by nuclei and moving walls."], "members": [{"member": "n = 0 (Zr32O64)", "r²SCAN+rVV10": 42.2, "r²SCAN": 40.8, "PBEsol": 41.5, "LDA": 39.0, "HSE06": 41.1, "RPA@r²SCAN": 45.6}, {"member": "n = 1 (Zr30GaTaO64)", "r²SCAN+rVV10": 30.0, "r²SCAN": 28.4, "PBEsol": 30.2, "LDA": 28.5, "HSE06": 28.2}, {"member": "n = 2 (Zr28Ga2Ta2O64)", "r²SCAN+rVV10": 23.7, "r²SCAN": 21.7, "PBEsol": 24.5, "LDA": 24.8, "HSE06": 21.1}, {"member": "n = 4 (Zr24Ga4Ta4O64)", "note": "No value, as the reversed state distorted past our own limits for counting it as that phase, or changed its variant."}], "agreement": {"margin": 2.0, "all methods": {"on_each_member's_sign": {"agree": 3, "disagree": 0}, "on_each_pair's_order": {"agree": 3, "disagree": 0}}, "r²SCAN against r²SCAN+rVV10": {"on_each_member's_sign": {"agree": 3, "disagree": 0}, "on_each_pair's_order": {"agree": 3, "disagree": 0}, "mean_difference": -1.67, "mean_absolute_difference_as_percent_of_the_mean_size": 5.2, "mean_absolute_difference_in_changes_between_members_as_percent_of_their_mean_size": 3.2}, "PBEsol against r²SCAN+rVV10": {"on_each_member's_sign": {"agree": 3, "disagree": 0}, "on_each_pair's_order": {"agree": 3, "disagree": 0}, "mean_difference": 0.1, "mean_absolute_difference_as_percent_of_the_mean_size": 1.8, "mean_absolute_difference_in_changes_between_members_as_percent_of_their_mean_size": 8.1}, "LDA against r²SCAN+rVV10": {"on_each_member's_sign": {"agree": 3, "disagree": 0}, "on_each_pair's_order": {"agree": 3, "disagree": 0}, "mean_difference": -1.2, "mean_absolute_difference_as_percent_of_the_mean_size": 6.0, "mean_absolute_difference_in_changes_between_members_as_percent_of_their_mean_size": 23.2}, "HSE06 against r²SCAN+rVV10": {"on_each_member's_sign": {"agree": 3, "disagree": 0}, "on_each_pair's_order": {"agree": 3, "disagree": 0}, "mean_difference": -1.83, "mean_absolute_difference_as_percent_of_the_mean_size": 5.7, "mean_absolute_difference_in_changes_between_members_as_percent_of_their_mean_size": 8.1}}}, {"quantity": "the barrier to uniform reversal across the cation planes, in meV per formula unit", "methods_and_checks": ["DFT, from structures that the learned potential PET-MAD proposed. Each semilocal functional has its own relaxations, and any other method is a single point on those of r²SCAN+rVV10. A barrier is its top over the starting state, so it leaves out the larger climb from any lower structure on the way. Barriers have no measured values. The nearest checks against measurements follow, for r²SCAN+rVV10. The steepest slope of a uniform reversal's energy against its polarisation, on the route where it's least, against the coercive fields along c of (111) HfO2 films with Ce, Y or Zr: 7.7 times as large on 5 values (mark 50%). This missed our marks. Films switch by nuclei and moving walls."], "members": [{"member": "n = 0 (Zr32O64)", "r²SCAN+rVV10": 129.1, "r²SCAN": 142.4, "PBEsol": 134.8, "LDA": 130.7, "HSE06": 163.8, "RPA@r²SCAN": 144.0}, {"member": "n = 1 (Zr30GaTaO64)", "r²SCAN+rVV10": 126.7, "r²SCAN": 140.7, "PBEsol": 131.9, "LDA": 127.1, "HSE06": 161.9}, {"member": "n = 2 (Zr28Ga2Ta2O64)", "r²SCAN+rVV10": 123.5, "r²SCAN": 138.1, "PBEsol": 127.4, "LDA": 123.2, "HSE06": 158.7}, {"member": "n = 4 (Zr24Ga4Ta4O64)", "note": "No value, as the reversed state relaxed to a structure nearer to the tetragonal phase."}], "agreement": {"margin": 2.0, "all methods": {"on_each_member's_sign": {"agree": 3, "disagree": 0}, "on_each_pair's_order": {"agree": 2, "disagree": 0, "too_close_to_tell": 1}}, "r²SCAN against r²SCAN+rVV10": {"on_each_member's_sign": {"agree": 3, "disagree": 0}, "on_each_pair's_order": {"agree": 2, "disagree": 0, "too_close_to_tell": 1}, "mean_difference": 14.0, "mean_absolute_difference_as_percent_of_the_mean_size": 11.0, "mean_absolute_difference_in_changes_between_members_as_percent_of_their_mean_size": 23.2}, "PBEsol against r²SCAN+rVV10": {"on_each_member's_sign": {"agree": 3, "disagree": 0}, "on_each_pair's_order": {"agree": 3, "disagree": 0}, "mean_difference": 4.93, "mean_absolute_difference_as_percent_of_the_mean_size": 3.9, "mean_absolute_difference_in_changes_between_members_as_percent_of_their_mean_size": 32.1}, "LDA against r²SCAN+rVV10": {"on_each_member's_sign": {"agree": 3, "disagree": 0}, "on_each_pair's_order": {"agree": 3, "disagree": 0}, "mean_difference": 0.567, "mean_absolute_difference_as_percent_of_the_mean_size": 0.6, "mean_absolute_difference_in_changes_between_members_as_percent_of_their_mean_size": 33.9}, "HSE06 against r²SCAN+rVV10": {"on_each_member's_sign": {"agree": 3, "disagree": 0}, "on_each_pair's_order": {"agree": 2, "disagree": 0, "too_close_to_tell": 1}, "mean_difference": 35.0, "mean_absolute_difference_as_percent_of_the_mean_size": 27.7, "mean_absolute_difference_in_changes_between_members_as_percent_of_their_mean_size": 8.9}}}, {"quantity": "the barrier on the lowest free path found, in meV per formula unit", "methods_and_checks": ["DFT, from structures that the learned potential PET-MAD proposed. Each semilocal functional has its own relaxations, and any other method is a single point on those of r²SCAN+rVV10. A barrier is its top over the starting state, so it leaves out the larger climb from any lower structure on the way. On a free path the rows of atoms needn't reverse in step, so its barrier depends on the cell's size. The main method is r²SCAN+rVV10. The other methods have only the saddle that is highest in the main one. Barriers have no measured values. The nearest checks against measurements follow, for r²SCAN+rVV10. The steepest slope of a uniform reversal's energy against its polarisation, on the route where it's least, against the coercive fields along c of (111) HfO2 films with Ce, Y or Zr: 7.7 times as large on 5 values (mark 50%). This missed our marks. Films switch by nuclei and moving walls."], "members": [{"member": "n = 0 (Zr32O64)", "note": "Its rows are in step at its top.", "r²SCAN+rVV10": 42.2, "r²SCAN": 40.8, "PBEsol": 41.6, "LDA": 38.3, "HSE06": 40.9}, {"member": "n = 1 (Zr30GaTaO64)", "r²SCAN+rVV10": 21.7, "r²SCAN": 20.1, "PBEsol": 22.4, "LDA": 18.5, "HSE06": 21.1}, {"member": "n = 2 (Zr28Ga2Ta2O64)", "r²SCAN+rVV10": 17.5, "r²SCAN": 12.3, "PBEsol": 20.7, "LDA": 18.9, "HSE06": 12.4}, {"member": "n = 4 (Zr24Ga4Ta4O64)", "note": "No value, for a reason that its own record gives."}], "agreement": {"margin": 2.0, "all methods": {"on_each_member's_sign": {"agree": 3, "disagree": 0}, "on_each_pair's_order": {"agree": 2, "disagree": 0, "too_close_to_tell": 1}}, "r²SCAN against r²SCAN+rVV10": {"on_each_member's_sign": {"agree": 3, "disagree": 0}, "on_each_pair's_order": {"agree": 3, "disagree": 0}, "mean_difference": -2.73, "mean_absolute_difference_as_percent_of_the_mean_size": 10.1, "mean_absolute_difference_in_changes_between_members_as_percent_of_their_mean_size": 15.4}, "PBEsol against r²SCAN+rVV10": {"on_each_member's_sign": {"agree": 3, "disagree": 0}, "on_each_pair's_order": {"agree": 2, "disagree": 0, "too_close_to_tell": 1}, "mean_difference": 1.1, "mean_absolute_difference_as_percent_of_the_mean_size": 5.5, "mean_absolute_difference_in_changes_between_members_as_percent_of_their_mean_size": 15.4}, "LDA against r²SCAN+rVV10": {"on_each_member's_sign": {"agree": 3, "disagree": 0}, "on_each_pair's_order": {"agree": 2, "disagree": 0, "too_close_to_tell": 1}, "mean_difference": -1.9, "mean_absolute_difference_as_percent_of_the_mean_size": 10.4, "mean_absolute_difference_in_changes_between_members_as_percent_of_their_mean_size": 21.5}, "HSE06 against r²SCAN+rVV10": {"on_each_member's_sign": {"agree": 3, "disagree": 0}, "on_each_pair's_order": {"agree": 3, "disagree": 0}, "mean_difference": -2.33, "mean_absolute_difference_as_percent_of_the_mean_size": 8.6, "mean_absolute_difference_in_changes_between_members_as_percent_of_their_mean_size": 18.2}}}, {"quantity": "the polarisation that reverses by the tetragonal structure, in μC/cm²", "methods_and_checks": ["DFT, from structures that the learned potential PET-MAD proposed. Each semilocal functional has its own relaxations, and any other method is a single point on those of r²SCAN+rVV10. The nearest checks against measurements follow, for r²SCAN+rVV10. The polarisation by the tetragonal route, against spontaneous ones inferred from Y-doped HfO2 films: 12% off on 3 values (mark 20%). This met our marks. That polarisation, against √3 times the remanent one of (111) HfO2 films with Ce, Y or Zr: 2.1 times as large on 5 values (mark 20%); the changes are 46% off; 2 of 2 go the right way. This missed our marks. A remanent value counts only the part of a film that is polar and switches."], "members": [{"member": "n = 0 (Zr32O64)", "r²SCAN+rVV10": 53.7, "r²SCAN": 51.7, "PBEsol": 54.5, "LDA": 56.4}, {"member": "n = 1 (Zr30GaTaO64)", "r²SCAN+rVV10": 51.3, "r²SCAN": 48.8, "PBEsol": 52.1, "LDA": 54.5}, {"member": "n = 2 (Zr28Ga2Ta2O64)", "r²SCAN+rVV10": 48.6, "r²SCAN": 45.7, "PBEsol": 49.6, "LDA": 52.4}, {"member": "n = 4 (Zr24Ga4Ta4O64)", "note": "No value, as the reversed state distorted past our own limits for counting it as that phase, or changed its variant."}], "agreement": {"margin": 0.3, "all methods": {"on_each_member's_sign": {"agree": 3, "disagree": 0}, "on_each_pair's_order": {"agree": 3, "disagree": 0}}, "r²SCAN against r²SCAN+rVV10": {"on_each_member's_sign": {"agree": 3, "disagree": 0}, "on_each_pair's_order": {"agree": 3, "disagree": 0}, "mean_difference": -2.47, "mean_absolute_difference_as_percent_of_the_mean_size": 4.8, "mean_absolute_difference_in_changes_between_members_as_percent_of_their_mean_size": 17.6}, "PBEsol against r²SCAN+rVV10": {"on_each_member's_sign": {"agree": 3, "disagree": 0}, "on_each_pair's_order": {"agree": 3, "disagree": 0}, "mean_difference": 0.867, "mean_absolute_difference_as_percent_of_the_mean_size": 1.7, "mean_absolute_difference_in_changes_between_members_as_percent_of_their_mean_size": 3.9}, "LDA against r²SCAN+rVV10": {"on_each_member's_sign": {"agree": 3, "disagree": 0}, "on_each_pair's_order": {"agree": 3, "disagree": 0}, "mean_difference": 3.23, "mean_absolute_difference_as_percent_of_the_mean_size": 6.3, "mean_absolute_difference_in_changes_between_members_as_percent_of_their_mean_size": 21.6}}}, {"quantity": "the polarisation that reverses across the cation planes, in μC/cm²", "methods_and_checks": ["DFT, from structures that the learned potential PET-MAD proposed. Each semilocal functional has its own relaxations, and any other method is a single point on those of r²SCAN+rVV10. The nearest checks against measurements follow, for r²SCAN+rVV10. The polarisation by the tetragonal route, against spontaneous ones inferred from Y-doped HfO2 films: 12% off on 3 values (mark 20%). This met our marks. That polarisation, against √3 times the remanent one of (111) HfO2 films with Ce, Y or Zr: 2.1 times as large on 5 values (mark 20%); the changes are 46% off; 2 of 2 go the right way. This missed our marks. A remanent value counts only the part of a film that is polar and switches."], "members": [{"member": "n = 0 (Zr32O64)", "r²SCAN+rVV10": 66.5, "r²SCAN": 67.8, "PBEsol": 66.2, "LDA": 66.1}, {"member": "n = 1 (Zr30GaTaO64)", "r²SCAN+rVV10": 69.4, "r²SCAN": 71.1, "PBEsol": 69.0, "LDA": 68.6}, {"member": "n = 2 (Zr28Ga2Ta2O64)", "r²SCAN+rVV10": 72.7, "r²SCAN": 75.4, "PBEsol": 72.1, "LDA": 71.0}, {"member": "n = 4 (Zr24Ga4Ta4O64)", "note": "No value, as the reversed state relaxed to a structure nearer to the tetragonal phase."}], "agreement": {"margin": 0.3, "all methods": {"on_each_member's_sign": {"agree": 3, "disagree": 0}, "on_each_pair's_order": {"agree": 3, "disagree": 0}}, "r²SCAN against r²SCAN+rVV10": {"on_each_member's_sign": {"agree": 3, "disagree": 0}, "on_each_pair's_order": {"agree": 3, "disagree": 0}, "mean_difference": 1.9, "mean_absolute_difference_as_percent_of_the_mean_size": 2.7, "mean_absolute_difference_in_changes_between_members_as_percent_of_their_mean_size": 22.6}, "PBEsol against r²SCAN+rVV10": {"on_each_member's_sign": {"agree": 3, "disagree": 0}, "on_each_pair's_order": {"agree": 3, "disagree": 0}, "mean_difference": -0.433, "mean_absolute_difference_as_percent_of_the_mean_size": 0.6, "mean_absolute_difference_in_changes_between_members_as_percent_of_their_mean_size": 4.8}, "LDA against r²SCAN+rVV10": {"on_each_member's_sign": {"agree": 3, "disagree": 0}, "on_each_pair's_order": {"agree": 3, "disagree": 0}, "mean_difference": -0.967, "mean_absolute_difference_as_percent_of_the_mean_size": 1.4, "mean_absolute_difference_in_changes_between_members_as_percent_of_their_mean_size": 21.0}}}]}